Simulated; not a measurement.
{"formula": "Ca3In2Sn3", "space_group": "Cmcm", "property": "Bader charges", "method": {"name": "r²SCAN, with Bader's analysis of the density", "program": "our DFT code", "known_error": "In our tests on over 100 crystals, our DFT code's and VASP's mean charges of an element differed by 0.01 e in the median, and by about 0.3 e at most, in perchlorates, where our DFT code's match a calculation with all the electrons."}, "notes": ["Sites are numbered by element in the order of the structure's list, and are given only where an element's atoms differ by 0.05 e or more.", "A Bader charge is not an oxidation state: in a salt it's usually smaller, and in an alloy it also counts how the atoms share the space.", "Our own script averages the atoms' charges, and gives any maximum of the density on a bond between two like atoms of a non-metal or metalloid to those atoms.", "Electrons between the atoms, as in an electride, count as an atom's unless the density has a maximum there.", "The values leave out spin–orbit coupling."], "structure": {"cell": {"a": 4.727, "b": 12.139, "c": 15.974}, "sites": [["Ca", "4c", 0, 0.1698, 0.25], ["Ca", "8f", 0, 0.4411, 0.1137], ["In", "8f", 0, 0.2569, 0.6037], ["Sn", "4c", 0, 0.8919, 0.25], ["Sn", "8f", 0, 0.1156, 0.0481]], "relaxed_in": "r²SCAN", "starting_structure": "a calculated one from the Alexandria database"}, "values": {"mean_charges_e": {"Ca": 1.36, "In": -0.41, "Sn": -1.08}, "charges_of_unlike_sites_e": {"Sn1": -1.45, "Sn2": -0.9}, "mean_basin_volumes_Å3": {"Ca": 16.3, "In": 31.4, "Sn": 39.2}}, "ground_state": {"method": "r²SCAN", "program": "our DFT code", "energy_above_hull_meV_per_atom": 69, "magnetic_order": "none"}, "run_times": {"this_property": ["Our DFT code, r²SCAN single point with Bader charges (16 atoms, 192 k-points): 23 s on 16 vCPUs (AMD EPYC)."]}}